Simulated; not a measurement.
{"formula": "Ti5VSe10", "space_group": "P-1", "property": "relaxed structure and formation energy", "method": {"name": "r²SCAN", "program": "dft", "known_error": "On magnetic metals in our tests, it missed measured formation enthalpies by 0.08 eV per atom and volumes by 2% on average. Its competing phases and elements may have used any of our builds. Put on one zero, their energies agreed within 0.13 meV per atom in nine of ten, but about one magnetic run in fifty ended in another state."}, "notes": ["A learned potential took the relaxation's first steps, and DFT finished it. No distortion of lower symmetry was looked for, except any that an order of spins or orbitals brings, so the crystal may be unstable against one.", "The hull is built from a list of measured and predicted phases of these elements, in the same method. Most of those were relaxed by a learned potential and then loosely by DFT, which in a few left the potential's cell as it was.", "In our tests the cohesive energies of 22 transition metals missed by 0.4 eV per atom on average, and a compound carries its elements' errors in proportion.", "The states at the Fermi level are averaged over about 0.1 eV.", "A label such as Ti1 counts that element's sites, in the structure's order.", "The formation energy is relative to ω-Ti (lower in r²SCAN than its usual form), bcc V and trigonal Se.", "Our list of phases has no other structure of this formula, so none was compared.", "Without a U, r²SCAN can turn an insulating sulfide or selenide with moments into a metal, as r²SCAN did GaV₄S₈ in our tests, though most such metals had no gap in HSE06 either.", "r²SCAN can give a metal moments that are too large, or that the real one lacks, and can choose the wrong order."], "caution": "Some of these results are doubtful; see the notes after them.", "values": {"formation_energy_eV_per_atom": -1.304, "energy_above_hull_meV_per_atom": 2, "cohesive_energy_eV_per_atom": 4.64, "band_gap_eV": 0.0, "states_at_fermi_level_per_eV_per_atom": 0.32, "unenhanced_sommerfeld_coefficient_mJ_per_K2_per_mol_of_atoms": 0.75, "density_g_per_cm3": 5.23, "volume_Å3_per_atom": 21.42, "magnetic_order": "antiferromagnetic", "kind_of_order_is_decided_in_this_method": false, "net_moment_μB_per_formula_unit": 0.0, "dimensions_of_bonding": 3, "is_polar": false, "nearest_neighbours_Å": {"Ti–Se": 2.51, "V–Se": 2.58}, "neighbours": {"Ti1 and Ti2": "6 Se at 2.51 to 2.64 Å [TiSe₆ octahedron, angles 86 to 95°]", "Ti3": "6 Se at 2.51 to 2.65 Å and 1 V at 3.13 Å [TiSe₆ octahedron, angles 85 to 94°]", "V": "6 Se (4 at 2.58 and 2 at 2.60 Å) and 2 Ti at 3.13 Å [VSe₆ octahedron]", "Se1 and Se4": "3 Ti at 2.51 to 2.59 Å", "Se2, Se3 and Se5": "3 Ti at 2.52 to 2.65 Å and 1 V at 2.58 to 2.60 Å"}, "shortest_distances_of_other_pairs_Å": {"Ti–Ti": 3.49}, "lowest_mixture_of_other_formulas": [{"formula": "Ti4VSe8", "space_group": "C2/m", "share_of_atoms": 0.812, "formation_energy_eV_per_atom": -1.308, "structure_is_by_analogy": true}, {"formula": "TiSe2", "space_group": "P-3m1", "share_of_atoms": 0.188, "formation_energy_eV_per_atom": -1.297, "structure_is_from": "the Materials Project"}], "energy_above_that_mixture_meV_per_atom": 2}, "structure": {"cell": {"a": 6.226, "b": 7.136, "c": 8.703, "alpha": 107.51, "beta": 110.47, "gamma": 90.36}, "sites": [["Ti", "1a", 0, 0, 0], ["Ti", "2i", 0.1817, 0.39, 0.3916], ["Ti", "2i", 0.4068, 0.7978, 0.7897], ["V", "1e", 0.5, 0.5, 0], ["Se", "2i", 0.0868, 0.7482, 0.5001], ["Se", "2i", 0.1213, 0.6517, 0.902], ["Se", "2i", 0.2862, 0.148, 0.8997], ["Se", "2i", 0.3119, 0.0518, 0.3014], ["Se", "2i", 0.4834, 0.5486, 0.304]], "relaxed_in": "r²SCAN", "before_relaxation": {"source": "a guess, made by putting other elements into another crystal's structure, and relaxing or resizing it with learned potentials", "space_group": "P-1", "cell": {"a": 6.201, "b": 7.07, "c": 8.671, "alpha": 107.05, "beta": 110.75, "gamma": 90.18}, "sites": [["Ti", "1a", 0, 0, 0], ["Ti", "2i", 0.1877, 0.3986, 0.4001], ["Ti", "2i", 0.407, 0.7973, 0.7956], ["V", "1e", 0.5, 0.5, 0], ["Se", "2i", 0.0853, 0.7504, 0.4989], ["Se", "2i", 0.1183, 0.6511, 0.902], ["Se", "2i", 0.284, 0.1488, 0.8975], ["Se", "2i", 0.3112, 0.0521, 0.2996], ["Se", "2i", 0.4823, 0.5534, 0.3034]]}}, "notes_on_the_results": {"notes": ["Through its 6 Se, Ti1 shares edges with 6 Ti, and corners with 4 V. Through its 6 Se, Ti2 shares edges with 6 Ti, and corners with 3 V. Through its 6 Se, Ti3 shares a face with 1 V, edges with 6 Ti, and a corner with 1 V. Through its 6 Se, V shares faces with 2 Ti, and corners with 12 Ti.", "The relaxed crystal is itself among the listed phases, one built by analogy with a form of CoTi₅Se₁₀.", "The magnetic order is undecided, since the lowest states are too close to rank with confidence."]}, "run_times": {"relaxation_and_ground_state": ["The learned potential PET-OMat, first guess at the structure, which DFT may not use (16 atoms): 6 s on 4 vCPUs (Intel Xeon).", "r²SCAN single point, 28 runs: from 14 s (16 atoms, 96 k-points, light settings) to 2.7 min (16 atoms, 640 k-points, spin-polarised) on 16 vCPUs (AMD EPYC), summing to 22 min.", "r²SCAN relaxation, 2 runs (spin-polarised): 84 s (32 atoms, 60 k-points, 5 steps) and 1.8 min (16 atoms, 128 k-points, 8 steps) on 16 vCPUs (AMD EPYC).", "r²SCAN single point with band energies (32 atoms, 320 k-points, bands at 211 k-points, spin-polarised): 6.6 min on 16 vCPUs (AMD EPYC).", "Together these used 8.5 vCPU-hours."]}}